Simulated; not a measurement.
{"formula": "MgCd2(PO4)2", "space_group": "P-1", "property": "refractive index and optical absorption", "method": {"name": "r²SCAN by independent particles, moved to HSE06's gap, without excitons, local fields, phonons or spin–orbit coupling", "program": "dft", "known_error": "In our tests on 54 crystals with direct gaps over 1.2 eV, it missed the refractive index measured below the gap by 3% on average, while Abbe numbers were about a quarter too high, and absorption near the edge was often only half the measured."}, "notes": ["The remaining notes are on the crystal's structure and ground state.", "The gap in r²SCAN is typically 20 to 30% too narrow, by our tests."], "structure": {"cell": {"a": 4.832, "b": 5.586, "c": 6.66, "alpha": 74.23, "beta": 84.3, "gamma": 70.25}, "sites": [["Mg", "1a", 0, 0, 0], ["Cd", "2i", 0.2892, 0.284, 0.3212], ["P", "2i", 0.3704, 0.3205, 0.7908], ["O", "2i", 0.2099, 0.6036, 0.6714], ["O", "2i", 0.2249, 0.2369, 0.0031], ["O", "2i", 0.3111, 0.697, 0.1732], ["O", "2i", 0.3598, 0.1245, 0.6663]], "relaxed_in": "r²SCAN", "starting_structure": "a calculated one from the Open Quantum Materials Database"}, "values": {"refractive_index_at_long_wavelengths": 1.68, "electronic_permittivity": 2.83, "refractive_index_at_589_nm": 1.7, "refractive_index_at_589_nm_by_polarisation": {"at 51° from a": 1.69, "at 32° from b": 1.7, "at 47° from c": 1.71}, "birefringence_at_long_wavelengths": 0.024, "birefringence_at_589_nm": 0.024, "abbe_number": 60, "onset_of_direct_absorption_at_1_per_μm_eV": 5.59, "onset_above_band_gap_eV": 0.74, "onset_of_direct_absorption_at_10_per_μm_eV": 6.58, "direct_absorption_at_589_nm_per_μm": 0, "efficiency_of_an_ideal_solar_cell_0.5_μm_thick_by_direct_absorption_percent": 0.0}, "ground_state": {"method": "r²SCAN", "program": "dft", "energy_above_hull_meV_per_atom": 32, "magnetic_order": "none"}, "notes_on_the_results": {"notes": ["Every transition is moved up by 1.16 eV, which makes the least direct gap 4.99 eV, as in HSE06. The band gap in HSE06 is 4.85 eV, and without phonons nothing is absorbed between the two.", "The transition across r²SCAN's least direct gap, at Γ, is forbidden or nearly so: its Kane energy 2|p|²/m is under 0.01 eV. The first transition at that point whose mean Kane energy is 1 eV or more lies 1.03 eV higher.", "Direct absorption that is under 1 per μm, but can still matter in a thick piece, begins at the least direct gap of 4.99 eV.", "Some polarisation reaches 1 per μm at 5.53 eV, and at 6.06 eV all of them do, a spread of 0.53 eV. The first polarisation lies at 41° from b and the last at 35° from a, 76° apart.", "Up to 12 eV, the mean ε₂, smoothed by 0.1 eV, has a peak of 1.7 at 8.0 eV.", "The onsets share the error of HSE06's gap. In our tests on crystals other than halides to which it gave 4 to 6 eV, HSE06 missed 14 measured band gaps by 0.4 eV on average, nearly always too narrow, and 28 edges of absorption by as much, either way."]}, "run_times": {"this_property": ["HSE06 single point with band energies (13 atoms, 36 k-points, bands at 7 k-points): 15 s on 16 vCPUs (Intel Xeon).", "r²SCAN single point with independent-particle optics (13 atoms, 120 k-points, 60-point k-mesh for the optics, 91 bands, k·p interpolation between the k-points): 31 s on 4 vCPUs (AMD EPYC).", "r²SCAN single point with independent-particle optics (13 atoms, 120 k-points, 1 k-point for the optics, 22 empty bands): 21 s on 4 vCPUs (Intel Xeon).", "Together these used 7.5 vCPU-minutes."]}}